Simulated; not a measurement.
{"formula": "Sc2NiAs2", "space_group": "P6_3/mmc", "property": "plasma frequency and Fermi velocity", "method": {"name": "r²SCAN", "program": "The DFT code and BoltzTraP2 26.3.1", "known_error": "In our tests on 28 metals, its plasma frequencies missed the measured ones by 13% in the median and were mostly too high, most of all in the magnets Fe and FeSn, at 1.7 and 2.6 times the measured."}, "notes": ["BoltzTraP2 interpolated the bands from 224 irreducible k-points. The sums over the Fermi surface are at 300 K, without spin–orbit coupling. The plasma frequency is Drude's, unscreened. All electrons are taken to have one mean free path λ, which isn't calculated. Correlations that make electrons heavier are left out."], "values": {"plasma_frequency_eV": 2.06, "rms_fermi_velocity_1e5_m_per_s": 3.39, "resistivity_times_mean_free_path_1e-16_ohm_m2": 43.3, "lowest_plasma_frequency_eV": 1.65, "highest_plasma_frequency_eV": 2.23, "resistivity_times_mean_free_path_along_best_axis_1e-16_ohm_m2": 39.4, "resistivity_times_mean_free_path_along_worst_axis_1e-16_ohm_m2": 54.2}, "structure": {"cell": {"a": 3.951, "c": 13.141}, "sites": [["Sc", "4f", "1/3", "2/3", 0.6162], ["Ni", "2b", 0, 0, 0.25], ["As", "2a", 0, 0, 0], ["As", "2c", "1/3", "2/3", 0.25]], "relaxed_in": "r²SCAN", "starting_structure": "a calculated one from the Alexandria database"}, "ground_state": {"method": "r²SCAN", "program": "dft", "energy_above_hull_meV_per_atom": 34, "magnetic_order": "none"}, "notes_on_the_results": {"notes": ["The plasma frequency is 2.23 eV in the ab plane and 1.65 along c, with a root mean square of 2.06. On their own k-mesh, these sums have 0.25 states per eV and atom at the Fermi level.", "The resistivity times λ is 39.4 × 10⁻¹⁶ Ω m² in the ab plane and 54.2 along c, with a harmonic mean of 43.3."]}, "run_times": {"this_property": ["r²SCAN single point with band energies, 2 runs (10 atoms, 300 k-points): 37 s (bands at 57 k-points) and 45 s (bands at 99 k-points) on 4 vCPUs (Intel Xeon).", "r²SCAN single point with band energies, 3 runs (10 atoms, 300 k-points): from 8 s (bands at 224 k-points) to 19 s (bands at 320 k-points) on 16 vCPUs, summing to 43 s.", "BoltzTraP2, band interpolation and Boltzmann transport, 3 runs (10 atoms): from 2 s (7 bands, 99 irreducible k-points) to 4 s (8 bands, 57 irreducible k-points) on 4 vCPUs (AMD EPYC), summing to 8 s.", "Together these used 17 vCPU-minutes."]}}